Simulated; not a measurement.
{"formula": "CuMg2WO6", "space_group": "P1", "property": "magnetic ground state among collinear orders", "method": {"name": "r²SCAN", "program": "dft", "known_error": "On insulators without a U in our tests, it told rightly whether a magnet has a net moment or is an antiferromagnet in 124 of 135, missed measured ordered moments by 0.4 μB on average, and gave an order to 9 of 22 that really have none. Its competing phases and elements may have used any of our builds. Put on one zero, their energies agreed within 0.13 meV per atom in nine of ten, but about one magnetic run in fifty ended in another state."}, "notes": ["The moments are spins alone, and a site's is that within a sphere whose radius is about 0.4 of its atom's shortest bond.", "A label such as O2 counts that element's sites, in the structure's order.", "The values with spin–orbit coupling rest on a further run, with no atom moved and the spins started along c. All the others leave it out."], "caution": "Some of these results are doubtful; see the notes after them.", "structure": {"cell": {"a": 5.053, "b": 5.188, "c": 5.618, "alpha": 62.51, "beta": 63.24, "gamma": 61.49}, "sites": [["Cu", "1a", 0, 0, 0], ["Mg", "1a", 0.2397, 0.2397, 0.2452], ["Mg", "1a", 0.735, 0.7505, 0.7409], ["W", "1a", 0.5324, 0.5435, 0.3518], ["O", "1a", 0.1629, 0.8127, 0.5041], ["O", "1a", 0.3431, 0.6315, 0.0491], ["O", "1a", 0.4576, 0.1769, 0.5266], ["O", "1a", 0.6341, 0.9373, 0.0547], ["O", "1a", 0.8005, 0.4804, 0.5192], ["O", "1a", 0.9116, 0.3678, 0.056]], "relaxed_in": "r²SCAN", "starting_structure": "a calculated one from the Materials Project"}, "values": {"magnetic_order": "antiferromagnetic", "kind_of_order_is_decided_in_this_method": true, "net_moment_μB_per_formula_unit": 0.0, "site_moments_μB": {"Cu": [0.63, -0.63], "O2": [0.08, -0.08], "O4": [0.12, -0.12], "O6": [0.05, -0.05]}, "with_spin_orbit": {"sizes_of_spin_moments_μB": {"Cu": 0.63}}, "without_it_on_the_same_k_points": {"sizes_of_spin_moments_μB": {"Cu": 0.63}}, "list_of_orders": [{"order": "the ground state's order (spins opposed in none of the Cu–Cu pairs at 5.05 Å, all at 5.19 Å and 1/3 at 5.62 Å)", "energy_meV_per_magnetic_atom": -2.9}, {"order": "spins opposed in none of the Cu–Cu pairs at 5.05 Å, all at 5.19 Å and 2/3 at 5.62 Å", "energy_meV_per_magnetic_atom": -2.8}, {"order": "spins opposed in all of the Cu–Cu pairs at 5.05 Å, none at 5.19 Å and 1/3 at 5.62 Å", "energy_meV_per_magnetic_atom": -1.2}, {"order": "spins opposed in all of the Cu–Cu pairs at 5.05 Å, none at 5.19 Å and 2/3 at 5.62 Å", "energy_meV_per_magnetic_atom": -0.9}, {"order": "parallel spins", "energy_meV_per_magnetic_atom": 0}]}, "ground_state": {"method": "r²SCAN", "program": "dft", "energy_above_hull_meV_per_atom": 93}, "notes_on_the_results": {"notes": ["By their coarse meshes of k-points, the list's energies can be several meV off.", "Spins are parallel out to 5.05 Å, and opposed in all of the Cu–Cu pairs at 5.19 Å and in all at 5.24 Å. The spins form alternating (010) layers, 4.3 Å apart.", "This is the lowest state found from nine collinear starts. The list's distances and energies, per Cu, are from rougher runs with fewer k-points, on the structure relaxed from parallel spins. With the full k-points, and relaxed only where that promised a gain, this state lies 2.8 meV per Cu below parallel spins. Relaxing this order promised next to no gain, so its structure is the one to which the parallel start relaxed. The list leaves out further states, from +0.8 up.", "Without a U, the gap in r²SCAN of a compound with moments on an open d shell can be several times too narrow."]}}